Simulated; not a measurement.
{"formula": "Sr3ThS7", "space_group": "Imm2", "property": "Bader charges", "method": {"name": "r²SCAN+rVV10, with Bader's analysis of the density", "program": "our DFT code", "known_error": "In our tests on over 100 crystals, our DFT code's and VASP's mean charges of an element differed by 0.01 e in the median, and by about 0.3 e at most, in perchlorates, where our DFT code's match a calculation with all the electrons."}, "notes": ["Sites are numbered by element in the order of the structure's list, and are given only where an element's atoms differ by 0.05 e or more.", "A Bader charge is not an oxidation state: in a salt it's usually smaller, and in an alloy it also counts how the atoms share the space.", "Our own script averages the atoms' charges, and gives any maximum of the density on a bond between two like atoms of a non-metal or metalloid to those atoms.", "The values leave out spin–orbit coupling.", "The remaining notes are on the crystal's structure and ground state.", "The gap in r²SCAN+rVV10 is typically 20 to 30% too narrow, by our tests."], "structure": {"cell": {"a": 5.477, "b": 11.603, "c": 8.853}, "sites": [["Sr", "2a", 0, 0, 0], ["Sr", "4d", 0, 0.2625, 0.2959], ["Th", "2b", 0, 0.5, 0.9072], ["S", "2a", 0, 0, 0.3404], ["S", "4c", 0.3083, 0, 0.7114], ["S", "4d", 0, 0.2616, 0.9508], ["S", "4d", 0, 0.4097, 0.6006]], "relaxed_in": "r²SCAN+rVV10", "starting_structure": "a calculated one, made by putting other elements into a structure from the Materials Project or the Crystallography Open Database and relaxing it with the learned potential PET-OMat"}, "values": {"mean_charges_e": {"Sr": 1.54, "Th": 2.35, "S": -1.0}, "charges_of_unlike_sites_e": {"S1": -1.35, "S2": -0.71, "S3": -1.39, "S4": -0.72}, "mean_basin_volumes_Å3": {"Sr": 18.9, "Th": 19.6, "S": 29.2}}, "ground_state": {"method": "r²SCAN+rVV10", "program": "our DFT code", "energy_above_hull_meV_per_atom": 13, "magnetic_order": "none"}, "run_times": {"this_property": ["Our DFT code, r²SCAN+rVV10 single point with Bader charges (11 atoms, 192 k-points): 40 s on 4 vCPUs (Intel Xeon)."]}}